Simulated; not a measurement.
{"formula": "TiPt7Si2", "space_group": "I4/mmm", "property": "electric field gradients and quadrupole couplings", "method": {"name": "r²SCAN", "program": "dft", "known_error": "These runs use's own PAW data, which differ from the ground state's."}, "notes": ["The gradients are for atoms at rest. Vzz is the tensor's principal value of largest size. A coupling is the size of eQVzz/h, for the isotope's tabulated quadrupole moment Q (Stone, IAEA, INDC(NDS)-0833, 2021). A site's number counts its element's sites in the structure's order.", "Spin–orbit coupling is left out, which can move the gradients at and beside Pt. In our tests it moved some heavy elements' by next to nothing, and Bi's in Bi₂Se₃ by over half."], "caution": "Some of these results are doubtful; see the notes after them.", "structure": {"cell": {"a": 3.956, "c": 19.527}, "sites": [["Ti", "2a", 0, 0, 0], ["Pt", "2b", 0, 0, 0.5], ["Pt", "4d", 0, 0.5, 0.25], ["Pt", "8g", 0, 0.5, 0.1006], ["Si", "4e", 0, 0, 0.3253]], "relaxed_in": "r²SCAN", "starting_structure": "a guess, made by putting other elements into another crystal's structure, and relaxing or resizing it with learned potentials"}, "values": {"sites": {"Ti": {"Vzz_1e21_V_per_m2": -0.38, "asymmetry": 0.0, "isotope": "49Ti", "quadrupole_coupling_size_MHz": 2.24, "highest_NQR_line_MHz": 0.481}, "Pt1": {"Vzz_1e21_V_per_m2": -8.53, "asymmetry": 0.0, "Vzz_axis": "along c"}, "Pt2": {"Vzz_1e21_V_per_m2": 6.22, "asymmetry": 0.0, "Vzz_axis": "along c"}, "Pt3": {"Vzz_1e21_V_per_m2": -7.6, "asymmetry": 0.21, "Vzz_axis": "at right angles to c"}, "Si": {"Vzz_1e21_V_per_m2": 0.33, "asymmetry": 0.0}}}, "ground_state": {"method": "r²SCAN", "program": "dft", "energy_above_hull_meV_per_atom": 9, "magnetic_order": "none"}, "notes_on_the_results": {"notes": ["By Löwdin's projections in the DFT code, Pt1's d orbitals hold 9.02 electrons, and dxy + dx²−y² − (dxz + dyz)/2 − dz² is −0.01, with z along the axis of Vzz; Pt2's d orbitals hold 9.00 electrons, and dxy + dx²−y² − (dxz + dyz)/2 − dz² is −0.01, with z along the axis of Vzz; Pt3's d orbitals hold 8.98 electrons, and dxy + dx²−y² − (dxz + dyz)/2 − dz² is +0.09, with z along the axis of Vzz. These counts move charge from anions to cations, so they compare only between sites with like neighbours, and to about 0.03 electron. A positive imbalance makes Vzz more positive, but uneven p orbitals, which aren't counted, often outweigh it.", "The gradient at Pt1, Pt2 and Pt3 is what is left of large parts that cancel.", "At Ti and Si, a coarser mesh of k-points may change the gradient by up to a quarter, or by 0.04 × 10²¹ V/m² where it is small.", "We haven't compared a gradient at Pt1, Pt2 and Pt3 with measurement, so the known error doesn't cover it."]}, "run_times": {"this_property": ["r²SCAN single point with electric field gradients (10 atoms, 2,700 k-points): 2.0 min on 4 vCPUs (Intel Xeon).", "r²SCAN single point with electric field gradients on a coarser k-mesh as a check (10 atoms, 1,600 k-points): 80 s on 4 vCPUs (Intel Xeon).", "r²SCAN single point (10 atoms, 675 k-points): 29 s on 4 vCPUs (AMD EPYC).", "Together these used 15 vCPU-minutes."]}}